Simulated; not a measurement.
{"step": "CCHCHC* → CHCHC* + C*", "face": "Ir(211)", "about": "Part of a network of reactions for the thermal atomic layer deposition of Ir on itself. The slab was cut from the crystal at rev-vdW-DF2's lattice (a = 3.859 Å), and is 8.5 Å thick, with its lowest 50% of atoms held. It has (111) terraces three atoms wide, between (100) steps. In rev-vdW-DF2's tests of this slab with Cl, CO and an adatom, a finer k-mesh than the energies' moved an energy of adsorption by up to 0.008 eV (0.4%), a wider cell (where the site was the same) by 0.009 eV (0.5%), and more held layers by 0.02 eV (1.2%), where the percentages are of those energies' mean size.", "method": "Plane-wave PAW DFT in our DFT code. rev-vdW-DF2 made the structures and vibrations, from starts that learned potentials proposed, and r²SCAN+rVV10, optB88-vdW and RPBE are single points on those structures. optB88-vdW is close kin to rev-vdW-DF2, so their agreement shows little, and RPBE has no dispersion, so it binds large fragments too weakly. A star marks what is adsorbed. Each fragment is alone in its cell on a clean face, where a film that grows is crowded and rough. Energies are electronic, with no zero-point energy unless they say so. The slab is Ir72, with its lowest 36 atoms held, in a cell of 1.09 nm² by 25 Å, with a dipole correction. Its k-mesh is 2×2 shifted for structures and 3×3 shifted for energies, which are extrapolated from a Gaussian smearing of 0.2 eV. Each energy had a search for lower electronic states. rev-vdW-DF2's also tested for a magnet, and the other methods have spin only where it found one. Wavenumbers are with the slab held still, so by the reduced mass the stretch of a bond to one of its atoms is too low, by up to about half where that atom is much the lighter. Reactants and products are each at their lowest found, and apart, from runs that aren't among those timed here. Atoms count as bonded within 1.22 times the sum of their covalent radii plus 0.1 Å, and hollows of different stacking aren't told apart.", "search": "The learned potential PET-MAD began 18 scans and 40 guesses with the bonds half made, and refined the lowest, which it also tried at 24 other places. Another learned potential climbed from 32 copies of the lowest tops. DFT tried 2 of the lowest paths, and a lower one may exist. Moves between sites and conformers are taken to be faster than the step. One calculator jumped between all these structures, which is the likely cause of any warning on its trajectory's energy.", "known_errors": ["Against 15 barriers of small molecules on Ru, Rh, Ir and NiAl, derived from measurements (three are those of functionals that match molecular beams, one of them RPBE), the mean absolute error was 0.41 eV (46% of the mean size) in rev-vdW-DF2, 0.50 (55%) in r²SCAN+rVV10, 0.35 (39%) in optB88-vdW and 0.16 (18%) in RPBE. On average rev-vdW-DF2 put the 7 from the gas 0.56 eV (77%) too low, the 5 splittings on the surface 0.29 eV (31%) too low and the 3 recombinations 0.28 eV (22%) too high. In rev-vdW-DF2, 29 differences between them of over 0.2 eV (0.87 on average) were 58% off, and 86% had the right sign. So rev-vdW-DF2 missed our pass mark (0.2 eV and 25%, with differences under 50% off and 85% right in sign). RPBE met it. Trends between faces are barely tested. No measured case had a halogen, a precursor or a large ligand, or was on Mo or a silicide.", "A random 162 steps were searched again on PET-MAD alone, about three times as hard and from another seed. In rev-vdW-DF2 its top was over 0.1 eV lower (about 14% of a typical barrier) in 24, and that much higher in 11. Only 10 of the lower ones were converged saddles that lead to the products, and those were at most 0.5 eV lower.", "As a test of the program alone, VASP made r²SCAN+rVV10 single points on the same structures for 1099 steps of smaller fragments without spin. Its barriers differed from our DFT code's by a mean 0.004 eV (0.6% of their mean size), and by at most 0.03."], "outcome": "The top is a saddle that was converged on DFT's forces, with a negative curvature along its mode. DFT relaxations from its two sides gave the structures before and after it. Those could stop at 0.05 eV/Å, so either may be a shelf and no true minimum.", "top_above_the_reactants_eV": {"rev-vdW-DF2": 1.17, "r²SCAN+rVV10": 1.11, "optB88-vdW": 1.21, "RPBE": 1.25, "range": "0.14 eV, 12% of their mean size (0.10 eV without RPBE)"}, "reaction_energy_eV": {"rev-vdW-DF2": -0.35, "r²SCAN+rVV10": -0.51, "optB88-vdW": -0.35, "RPBE": -0.3, "range": "0.21 eV, 56% of their mean size (0.16 eV without RPBE)", "signs": "agree"}, "rates": {"about": "By transition-state theory, at kT/h over the highest in free energy of the top and the two sides, with no tunnelling, diffusion or count of equivalent paths. Where two fragments meet, a constant is per site, and is to be multiplied by both coverages. The adsorbate's atoms vibrate harmonically on a rigid slab, with imaginary modes and those under 50 cm⁻¹ raised to that, which understates the entropy of what is loosely bound.", "°C": [200, 300, 400], "forward": {"rev-vdW-DF2_zero_point_change_to_the_top_eV": -0.06, "rev-vdW-DF2_prefactor_over_the_top_at_300_°C_per_s": "7.1e+12", "log10_rate_constant_per_s": {"rev-vdW-DF2": [1.0, 3.1, 4.6], "r²SCAN+rVV10": [1.6, 3.6, 5.0], "optB88-vdW": [0.6, 2.8, 4.3], "RPBE": [0.2, 2.4, 4.0], "range": [1.4, 1.2, 1.0], "range_without_RPBE": [1.0, 0.8, 0.7]}}, "backward": {"rev-vdW-DF2_zero_point_change_to_the_top_eV": -0.02, "rev-vdW-DF2_prefactor_over_the_top_at_300_°C_per_s": "6.7e+12", "log10_rate_constant_per_s": {"rev-vdW-DF2": [-3.1, -0.3, 1.7], "r²SCAN+rVV10": [-4.3, -1.3, 0.8], "optB88-vdW": [-3.6, -0.7, 1.4], "RPBE": [-3.4, -0.6, 1.5], "range": [1.2, 1.0, 0.9], "range_without_RPBE": [1.2, 1.0, 0.9]}}}, "in_rev-vdW-DF2": {"apart": {"CCHCHC*": "C to 3 Ir (×2); C to 1 Ir (×2)", "C*": "C to 3 Ir", "CHCHC*": "C to 3 Ir; C to 1 Ir; C to 2 Ir"}, "along_the_path": {"before": {"eV_against_the_top_on_the_structures_mesh": -0.03, "parting_C4–C6_Å": 1.54, "bonded": "C to 3 Ir (×2); C to 1 Ir; C to 2 Ir"}, "top": {"eV_against_the_top_on_the_structures_mesh": 0.0, "parting_C4–C6_Å": 1.73, "bonded": "C to 3 Ir (×2); C to 1 Ir; C to 2 Ir"}, "after": {"eV_against_the_top_on_the_structures_mesh": -0.28, "parting_C4–C6_Å": 2.3, "bonded": "C to 3 Ir (×2); C to 2 Ir"}}, "at_the_top": {"bonds_to_the_slab_Å": {"C1–Ir(s)": [2.01, 2.03, 2.06], "C2–Ir(s)": [2.25], "C4–Ir(s)": [2.12, 2.34], "C6–Ir(s)": [1.96, 1.96, 1.98]}, "own_bonds_Å": {"C1–C2": 1.46, "C2–H3": 1.1, "C2–C4": 1.46, "C4–H5": 1.09, "C4–C6": 1.73}, "bader_charge_e": -0.82, "bader_charges_e": {"C1": -0.35, "C2": -0.05, "H3": 0.08, "C4": -0.13, "H5": 0.09, "C6": -0.46}, "work_function_eV": {"clean": 5.53, "with_it": 5.08}, "d_band_centre_of_the_bonded_atoms_when_clean_eV": -2.13, "largest_move_of_a_slab_atom_Å": 0.34, "wavenumbers_cm-1": "42i 284 362 395 415 484 500 524 563 678 844 876 1009 1132 1167 1296 3017 3043", "structure_Å": "C1 0.00 0.00 0.14; C2 -0.86 -0.36 1.27; H3 -1.02 0.42 2.03; C4 -1.09 -1.75 1.64; H5 -1.27 -1.96 2.70; C6 -2.23 -2.75 0.80; Ir(s) -1.24 0.58 -1.40; Ir(s) 0.89 -1.21 -1.22; Ir(s) 1.23 1.42 -0.59; Ir(s) -2.73 -0.96 0.17; Ir(s) -0.41 -3.06 0.12; Ir(s) -3.04 -3.82 -0.65"}}, "run_times": ["a search for a fragment's poses with the learned potential PET-MAD (78 atoms): 553 s on 16 vCPUs (AMD EPYC).", "a search for a step's saddles with the learned potential PET-MAD (78 atoms): 527 s on 16 vCPUs (AMD EPYC).", "rev-vdW-DF2 search for a saddle and its ends in our DFT code, with the learned potential PET-MAD choosing the steps (78 atoms): 775 s on 16 vCPUs (Intel Xeon).", "rev-vdW-DF2 relaxation of a slab in our DFT code (72 atoms): 37 s on 16 vCPUs (AMD EPYC).", "rev-vdW-DF2 single point on a slab in our DFT code, with a search for lower electronic states, 3 runs (72 to 78 atoms): 23 to 1,062 s each on 16 vCPUs (AMD EPYC, Intel Xeon).", "r²SCAN+rVV10 single point on a slab in our DFT code, with a search for lower electronic states, 2 runs (72 to 78 atoms): 120 to 545 s each on 16 vCPUs (AMD EPYC, Intel Xeon).", "optB88-vdW single point on a slab in our DFT code, with a search for lower electronic states, 2 runs (72 to 78 atoms): 48 to 101 s each on 16 vCPUs (AMD EPYC, Intel Xeon).", "RPBE single point on a slab in our DFT code, with a search for lower electronic states, 2 runs (72 to 78 atoms): 37 to 71 s each on 16 vCPUs (AMD EPYC, Intel Xeon).", "searches for saddles and their ends with a learned potential, and not DFT (78 atoms): 13 s on one shared H100.", "rev-vdW-DF2 force constants of an adsorbate by finite differences in our DFT code (78 atoms): 778 s on 16 vCPUs (AMD EPYC)."]}